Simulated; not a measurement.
{"formula": "Zr3PdGa3", "space_group": "C2/m", "property": "relaxed structure and formation energy", "method": {"name": "r²SCAN", "program": "dft", "known_error": "On alloys and other crystals with few anions or none in our tests, it missed measured formation enthalpies by 0.05 eV per atom and volumes by 1.5% on average. Its competing phases and elements may have used any of our builds. Put on one zero, their energies agreed within 0.13 meV per atom in nine of ten, but about one magnetic run in fifty ended in another state."}, "notes": ["A learned potential took the relaxation's first steps, and DFT finished it. No distortion of lower symmetry was looked for, except any that an order of spins or orbitals brings, so the crystal may be unstable against one.", "The hull is built from a list of measured and predicted phases of these elements, in the same method. Most of those were relaxed by a learned potential and then loosely by DFT, which in a few left the potential's cell as it was.", "In our tests the cohesive energies of 22 transition metals missed by 0.4 eV per atom on average, and a compound carries its elements' errors in proportion.", "The states at the Fermi level are averaged over about 0.1 eV.", "A label such as Zr1 counts that element's sites, in the structure's order.", "The formation energy is relative to ω-Zr (lower in r²SCAN than its usual form), fcc Pd (ferromagnetic in r²SCAN, unlike the real metal; the moments lower that metal by about 10 meV per Pd atom) and α-Ga.", "Our list of phases has no other structure of this formula, so none was compared."], "structure": {"cell": {"a": 10.332, "b": 4.017, "c": 13.261, "beta": 109.49}, "sites": [["Zr", "4i", 0.0215, 0, 0.3754], ["Zr", "4i", 0.1087, 0, 0.9216], ["Zr", "4i", 0.237, 0, 0.2254], ["Pd", "4i", 0.2674, 0, 0.6005], ["Ga", "4i", 0.3762, 0, 0.4508], ["Ga", "4i", 0.3848, 0, 0.9266], ["Ga", "4i", 0.479, 0, 0.7717]], "relaxed_in": "r²SCAN", "before_relaxation": {"source": "a calculated one from the Alexandria database", "space_group": "C2/m", "cell": {"a": 10.377, "b": 4.038, "c": 13.345, "beta": 109.31}, "sites": [["Zr", "4i", 0.0196, 0, 0.3746], ["Zr", "4i", 0.1097, 0, 0.9226], ["Zr", "4i", 0.236, 0, 0.2254], ["Pd", "4i", 0.2678, 0, 0.6043], ["Ga", "4i", 0.375, 0, 0.4524], ["Ga", "4i", 0.3844, 0, 0.9264], ["Ga", "4i", 0.4823, 0, 0.7724]]}}, "values": {"formation_energy_eV_per_atom": -0.73, "energy_above_hull_meV_per_atom": 33, "cohesive_energy_eV_per_atom": 4.97, "band_gap_eV": 0.0, "states_at_fermi_level_per_eV_per_atom": 0.56, "unenhanced_sommerfeld_coefficient_mJ_per_K2_per_mol_of_atoms": 1.31, "density_g_per_cm3": 7.54, "volume_Å3_per_atom": 18.53, "magnetic_order": "none", "dimensions_of_bonding": 3, "is_polar": false, "nearest_neighbours_Å": {"Ga–Ga": 2.45, "Pd–Ga": 2.45, "Zr–Ga": 2.8}, "neighbours": {"Zr1": "6 Ga (2 at 2.80, 2 at 2.88 and 2 at 2.97 Å), 4 Pd (2 at 2.90, 1 at 3.11 and 1 at 3.21 Å) and 5 Zr at 3.45 to 3.71 Å [1 more Ga at 3.46 Å]", "Zr2": "7 Ga (5 at 2.83 and 2 at 3.08 Å) and 8 Zr at 3.45 to 3.80 Å", "Zr3": "6 Ga at 2.83 to 3.01 Å, 2 Pd at 3.07 Å and 7 Zr at 3.45 to 3.80 Å", "Pd": "4 Ga (2 at 2.45, 1 at 2.57 and 1 at 2.59 Å) and 6 Zr at 2.90 to 3.21 Å", "Ga1": "1 Ga at 2.45 Å, 3 Pd (2 at 2.45 and 1 at 2.59 Å) and 5 Zr (1 at 2.85, 2 at 2.88 and 2 at 2.97 Å)", "Ga2": "2 Ga at 2.52 and 2.55 Å (96° apart) and 7 Zr (5 at 2.83 and 2 at 3.08 Å)", "Ga3": "1 Ga at 2.55 Å, 1 Pd at 2.57 Å and 7 Zr at 2.80 to 3.01 Å"}, "shortest_distances_of_other_pairs_Å": {"Pd–Pd": 3.26}, "lowest_mixture_of_other_formulas": [{"formula": "ZrGa", "space_group": "I4_1/amd", "share_of_atoms": 0.571, "formation_energy_eV_per_atom": -0.724, "structure_is_from": "the Materials Project"}, {"formula": "ZrPdGa", "space_group": "P2_1/m", "share_of_atoms": 0.429, "formation_energy_eV_per_atom": -0.814, "structure_is_by_analogy": true}], "energy_above_that_mixture_meV_per_atom": 33}, "notes_on_the_results": {"notes": ["The relaxed crystal is itself among the listed phases, one from Alexandria.", "No lower state came from starting with parallel or opposed spins."]}, "run_times": {"relaxation_and_ground_state": ["The learned potential PET-MAD, first guess at the structure, which DFT may not use (14 atoms): 10 s on 4 vCPUs (AMD EPYC).", "r²SCAN single point, 2 runs (14 atoms): 19 s (144 k-points, light settings) and 28 s (36 k-points, spin-polarised) on 4 vCPUs (AMD EPYC).", "r²SCAN single point, 10 runs: from 7 s (14 atoms, 160 k-points, light settings) to 39 s (28 atoms, 80 k-points, spin-polarised, light settings) on 16 vCPUs (AMD EPYC), summing to 3.0 min.", "r²SCAN relaxation (14 atoms, 144 k-points, 5 steps): 17 s on 16 vCPUs (AMD EPYC).", "r²SCAN single point with band energies (14 atoms, 200 k-points, bands at 253 k-points): 25 s on 16 vCPUs (AMD EPYC).", "Together these used 64 vCPU-minutes."]}}